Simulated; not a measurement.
{"formula": "La2CdPtO6", "space_group": "P2_1/c", "property": "spin–orbit splittings at the band edges", "method": {"name": "r²SCAN with spin–orbit coupling", "program": "dft", "known_error": "In our tests on 11 semiconductors with no atom heavier than tellurium, r²SCAN's split-off energies were typically 5% under the measured ones (in Carrier and Wei, arXiv:cond-mat/0403409), while its gaps are usually too narrow, and its spin splittings have had only one test against measurement (Sakano et al., arXiv:1205.3005)."}, "notes": ["The bands, and so the gap, were made self-consistent with spin–orbit coupling, with no atom moved.", "The crystal has an inversion, which with time reversal keeps every level twofold, so no band's spins are split.", "Coordinates of k are in the reciprocal axes of the conventional cell.", "The remaining notes are on the crystal's structure and ground state.", "The gap of an oxide of Zn, Cd, In or tetravalent Sn in r²SCAN is often half the real one.", "With spin–orbit coupling a gap in r²SCAN is usually too narrow, so it needn't be nearer the real one than the gap without."], "values": {"r²SCAN_gap_without_the_coupling_eV": 2.08, "r²SCAN_gap_with_the_coupling_eV": 1.96, "valence_top_at": "zone-boundary point k = (0.5, 0.5, −0.5)", "conduction_bottom_at": "zone-boundary point k = (0.5, 0.5, −0.5)", "valence_spin_splitting_meV": 0, "valence_spin_splitting_coefficient_α_eV_Å": 0, "conduction_spin_splitting_meV": 0, "conduction_spin_splitting_coefficient_α_eV_Å": 0}, "structure": {"cell": {"a": 5.648, "b": 5.981, "c": 9.864, "beta": 124.74}, "sites": [["La", "4e", 0.2674, 0.0631, 0.7488], ["Cd", "2a", 0, 0, 0], ["Pt", "2d", 0.5, 0, 0.5], ["O", "4e", 0.1534, 0.0438, 0.2649], ["O", "4e", 0.258, 0.6833, 0.0522], ["O", "4e", 0.3868, 0.2144, 0.0626]], "relaxed_in": "r²SCAN", "starting_structure": "a calculated one from the Alexandria database"}, "ground_state": {"method": "r²SCAN", "program": "dft", "energy_above_hull_meV_per_atom": 0, "magnetic_order": "none"}, "notes_on_the_results": {"notes": ["Without the coupling, neither edge is a threefold level that lies clear of the other bands, so no split-off energy is given."]}, "run_times": {"this_property": ["r²SCAN+SOC single point with band energies (20 atoms, 36 k-points, with a search for the band edges over many further k-points): 21 s on 16 vCPUs (Intel Xeon)."]}}